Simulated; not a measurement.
{"formula": "La2Zn3", "space_group": "Cmcm", "property": "magnetic ground state among collinear orders", "method": {"name": "r²SCAN", "program": "dft", "known_error": "On metals with no moment on V to Ni or in an f shell in our tests, it told rightly whether a magnet has a net moment or is an antiferromagnet in 4 of 7, gave moments to 7 of 18 that have no magnetic order, and made weak magnets' moments several times too large. Its competing phases and elements may have used one too. Put on one zero, their energies agreed within 0.13 meV per atom in nine of ten, but about one magnetic run in fifty ended in another state."}, "notes": ["The moments are spins alone, and a site's is that within a sphere whose radius is about 0.4 of its atom's shortest bond.", "A label such as La1 counts that element's sites, in the structure's order.", "The polarisation is averaged over about 0.1 eV."], "caution": "Some of these results are doubtful; see the notes after them.", "structure": {"cell": {"a": 3.762, "b": 28.215, "c": 4.592}, "sites": [["La", "4c", 0, 0.0703, 0.25], ["La", "4c", 0, 0.7929, 0.25], ["Zn", "4c", 0, 0.3833, 0.25], ["Zn", "4c", 0, 0.4769, 0.25], ["Zn", "4c", 0, 0.6666, 0.25]], "relaxed_in": "r²SCAN", "starting_structure": "a calculated one from the Alexandria database"}, "values": {"magnetic_order": "ferromagnetic", "kind_of_order_is_decided_in_this_method": false, "net_moment_μB_per_formula_unit": 0.41, "magnetisation_T": 0.039, "site_moments_μB": {"La1": 0.12}, "spin_polarisation_at_fermi_level_percent": 12, "list_of_orders": [{"order": "parallel spins", "energy_meV_per_magnetic_atom": 0}, {"order": "no moments", "energy_meV_per_magnetic_atom": 6.8}]}, "ground_state": {"method": "r²SCAN", "program": "dft", "energy_above_hull_meV_per_atom": 34}, "notes_on_the_results": {"notes": ["By their coarse meshes of k-points, the list's energies can be several meV off.", "The magnetic order is undecided, since a rougher run with opposed spins, which are slight within the atomic spheres, ended near or below parallel spins and wasn't followed up. The values are for the lowest of the other states. DFT often gives a metal weak moments that the real one lacks, so this one's may not be real.", "No state is clearly lower than this one, of those found from seven collinear starts. The list's distances and energies, per magnetic atom, are from rougher runs with fewer k-points, on the structure relaxed from parallel spins. With the full k-points, and relaxed only where that promised a gain, the best other state lies 7.0 meV per magnetic atom higher. Most of the moment lies outside the spheres of the atoms that count as magnetic, so these energies aren't couplings between those atoms' spins. One rougher run, whose opposed spins are slight within the atomic spheres, ended 3.7 meV per magnetic atom above parallel spins, and isn't counted among the other states. So parallel spins may lead by less or not at all. The atoms that count as magnetic here are half of the La."]}}